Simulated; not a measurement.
{"formula": "Ca2LaIrO6", "space_group": "P2_1/c", "property": "magnetic moments under pressure", "method": {"name": "r²SCAN, from cells of slightly less and more volume with the shape and atoms relaxed, at 0 K", "program": "dft", "known_error": "In our tests of r²SCAN on three strongly magnetic metals, the net moment's fall with pressure was within 12% of the measured one in two of them, but three times too small in YFe₂, and in 29 crystals whose d ln m/d ln V was 1 or more, another meta-GGA found no magnetic order in half, and typically differed by a factor of two in the rest."}, "notes": ["The values leave out spin–orbit coupling.", "The remaining notes are on the crystal's structure and ground state.", "Without a U, r²SCAN can turn an insulating oxide or halide with moments into a metal.", "The magnetic orders were compared without spin–orbit coupling, which is strong on Ir, and can change which is lowest.", "r²SCAN can give a metal moments that are too large, or that the real one lacks, and can choose the wrong order."], "caution": "The crystal's structure or ground state is in some doubt; see the notes after the results.", "values": {"log_moment_slope_with_log_volume": 0.05, "hydrostatic_bulk_modulus_GPa": 128}, "structure": {"cell": {"a": 5.61, "b": 5.961, "c": 9.981, "beta": 124.8}, "sites": [["Ca", "4e", 0.244, 0.0519, 0.734], ["La", "2a", 0, 0, 0], ["Ir", "2d", 0.5, 0, 0.5], ["O", "4e", 0.1555, 0.0734, 0.2744], ["O", "4e", 0.2512, 0.6706, 0.0464], ["O", "4e", 0.4236, 0.2303, 0.0788]], "relaxed_in": "r²SCAN", "starting_structure": "a calculated one from the Open Quantum Materials Database"}, "ground_state": {"method": "r²SCAN", "program": "dft", "energy_above_hull_meV_per_atom": 91, "magnetic_order": "ferromagnetic", "kind_of_order_is_decided_in_this_method": false}, "notes_on_the_results": {"notes": ["With 2% less and more volume (steps of 0.02 in ln V), and the shape and atoms relaxed, in the same magnetic order, the pressure changes by +2.69 and −2.44 GPa, which is a bulk modulus of 128 GPa. Each 1% of volume changes a by 0.29%, b by 0.30% and c by 0.39%, and the angles too.", "The integral of the spin density's size, which is 0.21 μB per atom, changes by −0.10% when squeezed and by +0.09% when stretched, so d ln m/d ln V is 0.05. The net moment doesn't change.", "The remaining notes are on the crystal's structure and ground state.", "The magnetic order is undecided, since the lowest states are too close to rank with confidence.", "The gap depends on the order: in r²SCAN and on the same k-points, another state, with opposed spins and no net moment, has a gap of 0.41 eV.", "Spin–orbit coupling takes the ground state's density of states at the Fermi level from 0.06 to 0.11 per eV per atom.", "By the formula's charges, its Ir has four 5d electrons, and in an octahedron spin–orbit coupling usually leaves such an ion with no moment (J = 0). So the real crystal may well have no moments on Ir, and no order of them. In our tests K₂OsBr₆ and Ba₂YIrO₆ kept their moments even with the coupling, though both are really non-magnetic (Warzanowski et al., doi:10.1103/PhysRevB.108.125120, 2023; and Hammerath et al., arXiv:1707.06027, 2017)."]}, "run_times": {"this_property": ["r²SCAN relaxation in a fixed cell, 7 runs (20 atoms, 336 k-points, spin-polarised): from 35 s (2 steps) to 4.5 min (6 steps) on 16 vCPUs, summing to 14 min."]}}